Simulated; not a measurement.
{"formula": "La4Zn2N", "space_group": "C2/m", "property": "relaxed structure and formation energy", "method": {"name": "r²SCAN", "program": "dft", "known_error": "On alloys and other crystals with few anions or none in our tests, it missed measured formation enthalpies by 0.05 eV per atom and volumes by 1.5% on average. Its competing phases and elements may have used any of our builds. Put on one zero, their energies agreed within 0.13 meV per atom in nine of ten, but about one magnetic run in fifty ended in another state."}, "notes": ["A learned potential took the relaxation's first steps, and DFT finished it. No distortion of lower symmetry was looked for, except any that an order of spins or orbitals brings, so the crystal may be unstable against one.", "The hull is built from a list of measured and predicted phases of these elements, in the same method. Most of those were relaxed by a learned potential and then loosely by DFT, which in a few left the potential's cell as it was.", "The states at the Fermi level are averaged over about 0.1 eV.", "A label such as La1 counts that element's sites, in the structure's order.", "The formation energy is relative to double hcp La, hcp Zn and N₂ molecules.", "Our list of phases has no other structure of this formula, so none was compared."], "caution": "Some of these results are doubtful; see the notes after them.", "values": {"formation_energy_eV_per_atom": -0.612, "energy_above_hull_meV_per_atom": 52, "cohesive_energy_eV_per_atom": 3.96, "band_gap_eV": 0.0, "states_at_fermi_level_per_eV_per_atom": 0.76, "unenhanced_sommerfeld_coefficient_mJ_per_K2_per_mol_of_atoms": 1.78, "density_g_per_cm3": 6.36, "volume_Å3_per_atom": 26.13, "magnetic_order": "none", "kind_of_order_is_decided_in_this_method": false, "list_of_orders": [{"order": "parallel spins", "energy_meV_per_magnetic_atom": 0}, {"order": "no moments", "energy_meV_per_magnetic_atom": 3.7}], "dimensions_of_bonding": 3, "is_polar": false, "nearest_neighbours_Å": {"La–N": 2.53, "Zn–Zn": 2.79}, "neighbours": {"La1": "1 N at 2.53 Å, 4 Zn (2 at 3.22 and 2 at 3.24 Å) and 6 La (2 at 3.56, 2 at 3.67 and 2 at 3.88 Å)", "La2": "2 N at 2.59 Å (97° apart), 3 Zn (2 at 3.25 and 1 at 3.32 Å) and 9 La at 3.42 to 3.88 Å", "Zn": "1 Zn at 2.79 Å and 7 La at 3.22 to 3.32 Å", "N": "6 La (2 at 2.53 and 4 at 2.59 Å) [NLa₆ octahedron, angles 83 to 97°]"}, "lowest_mixture_of_other_formulas": [{"formula": "La3ZnN", "space_group": "Pnma", "share_of_atoms": 0.714, "formation_energy_eV_per_atom": -0.799, "structure_is_from": "OQMD"}, {"formula": "LaZn", "space_group": "Pm-3m", "share_of_atoms": 0.286, "formation_energy_eV_per_atom": -0.329, "structure_is_from": "the Materials Project"}], "energy_above_that_mixture_meV_per_atom": 52}, "structure": {"cell": {"a": 12.963, "b": 3.877, "c": 8.723, "beta": 123.43}, "sites": [["La", "4i", 0.0809, 0, 0.338], ["La", "4i", 0.349, 0, 0.9352], ["Zn", "4i", 0.3815, 0, 0.3405], ["N", "2a", 0, 0, 0]], "relaxed_in": "r²SCAN", "before_relaxation": {"source": "a calculated one from the Alexandria database", "space_group": "C2/m", "cell": {"a": 12.904, "b": 3.861, "c": 8.795, "beta": 123.19}, "sites": [["La", "4i", 0.0813, 0, 0.3351], ["La", "4i", 0.3487, 0, 0.9362], ["Zn", "4i", 0.3804, 0, 0.3411], ["N", "2a", 0, 0, 0]]}}, "notes_on_the_results": {"notes": ["The relaxed crystal is itself among the listed phases, one from Alexandria.", "The magnetic order is undecided, since the lowest states are too close to rank with confidence. One of them has a net moment of 0.8 μB per formula unit, and the values are for another.", "This is the lowest state found from seven collinear starts. The list's distances and energies, per magnetic atom, are from rougher runs with fewer k-points, on the structure relaxed from parallel spins. With the two compared states relaxed and with the full k-points, this state lies 0.5 meV per magnetic atom below parallel spins. The atoms that count as magnetic here are half of the La and all of the Zn."]}, "run_times": {"relaxation_and_ground_state": ["The learned potential PET-MAD, first guess at the structure, which DFT may not use (7 atoms): 15 s on 4 vCPUs (Intel Xeon).", "r²SCAN single point, 8 runs (7 atoms): from 6 s (200 k-points, light settings) to 2.4 min (540 k-points, spin-polarised) on 4 vCPUs, summing to 7.0 min.", "r²SCAN single point, 4 runs (14 atoms, 96 k-points, spin-polarised, light settings): 13 to 28 s each on 16 vCPUs (AMD EPYC), summing to 81 s.", "r²SCAN relaxation (7 atoms, 240 k-points, spin-polarised, 5 steps): 28 s on 16 vCPUs (Intel Xeon).", "r²SCAN relaxation (7 atoms, 240 k-points, 7 steps): 26 s on 4 vCPUs (AMD EPYC 9R45).", "r²SCAN single point with band energies (7 atoms, 240 k-points, bands at 320 k-points): 44 s on 4 vCPUs (Intel Xeon Platinum 8488C).", "Together these used 63 vCPU-minutes."]}}